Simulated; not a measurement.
{"formula": "Y3PN5", "space_group": "I4/mcm", "property": "shifts of the vibrations at Γ with pressure", "method": {"name": "harmonic modes at Γ, from force constants by displacements in r²SCAN, in cells with 2% less and more volume, with the shape and atoms relaxed, in the same magnetic order", "program": "The DFT code, with our own scripts for the modes and their slopes", "known_error": "In our only test on a metal, Sb, the slope was nearly twice the measured one, while in 14 insulators without moments, half of 62 measured slopes, all under 10 cm⁻¹ per GPa, were met within 0.4."}, "notes": ["A Grüneisen parameter is −d ln ν/d ln V, and a slope is that times the frequency over the bulk modulus, both at zero pressure and 0 K.", "In our tests, two codes' Grüneisen parameters differed by up to 0.15 for lines above 170 cm⁻¹, and mostly by up to 0.4 for those from 90 to 150, and none under 90 was compared. For a line near 90 cm⁻¹ that pressure softens fast, they were −5.9 and −4.4.", "In our tests on 20 non-magnetic metals in r²SCAN, 1.5 times the k-points along each axis changed the highest line's Grüneisen parameter by 3% or less in 18, and by 10 and 14% in the other two.", "The k-points can move a metal's low modes far: in our tests a denser mesh raised one by half in one metal, and made a large imaginary one real in another.", "Wavevectors q are in the reciprocal axes of the conventional cell."], "caution": "Some of these results are doubtful; see the notes after them.", "values": {"highest_mode_slope_cm-1_per_GPa": 4.3, "highest_mode_gruneisen_parameter": 0.74, "least_gruneisen_parameter_of_modes_from_50_cm-1": 0.4, "modes": [{"frequency_cm-1": 77, "symmetry": "A2g", "allowed_in": "neither Raman nor infrared", "gruneisen_parameter": 9.7, "slope_cm-1_per_GPa": 4.5, "kinetic_energy_and_motion": "Y 92%"}, {"frequency_cm-1": 88, "symmetry": "Eg", "allowed_in": "Raman", "gruneisen_parameter": 5.9, "slope_cm-1_per_GPa": 3.1, "kinetic_energy_and_motion": "Y 98%"}, {"frequency_cm-1": 103, "symmetry": "A2u", "allowed_in": "infrared", "gruneisen_parameter": 9.6, "slope_cm-1_per_GPa": 5.9, "kinetic_energy_and_motion": "Y 64%, N 33%; stretches Y–N"}, {"frequency_cm-1": 116, "symmetry": "Eu", "allowed_in": "infrared", "gruneisen_parameter": 4.8, "slope_cm-1_per_GPa": 3.3, "kinetic_energy_and_motion": "Y 91%"}, {"frequency_cm-1": 152, "symmetry": "B1g", "allowed_in": "Raman", "gruneisen_parameter": 2.6, "slope_cm-1_per_GPa": 2.4, "kinetic_energy_and_motion": "Y 100%"}, {"frequency_cm-1": 165, "symmetry": "Eg", "allowed_in": "Raman", "gruneisen_parameter": 0.4, "slope_cm-1_per_GPa": 0.4, "kinetic_energy_and_motion": "Y 84%"}, {"frequency_cm-1": 166, "symmetry": "B1u", "allowed_in": "neither Raman nor infrared", "gruneisen_parameter": 2.1, "slope_cm-1_per_GPa": 2.1, "kinetic_energy_and_motion": "Y 99%"}, {"frequency_cm-1": 190, "symmetry": "A1g", "allowed_in": "Raman", "gruneisen_parameter": 2.37, "slope_cm-1_per_GPa": 2.7, "kinetic_energy_and_motion": "Y 100%"}, {"frequency_cm-1": 193, "symmetry": "B2u", "allowed_in": "neither Raman nor infrared", "gruneisen_parameter": 4.12, "slope_cm-1_per_GPa": 4.8, "kinetic_energy_and_motion": "N 100%; turns PN₄ groups"}, {"frequency_cm-1": 201, "symmetry": "A2g", "allowed_in": "neither Raman nor infrared", "gruneisen_parameter": 3.9, "slope_cm-1_per_GPa": 4.7, "kinetic_energy_and_motion": "Y 53%, N 47%; stretches Y–N"}, {"frequency_cm-1": 217, "symmetry": "Eu", "allowed_in": "infrared", "gruneisen_parameter": 2.13, "slope_cm-1_per_GPa": 2.8, "kinetic_energy_and_motion": "Y 72%, N 20%"}, {"frequency_cm-1": 220, "symmetry": "A1u", "allowed_in": "neither Raman nor infrared", "gruneisen_parameter": 2.2, "slope_cm-1_per_GPa": 2.9, "kinetic_energy_and_motion": "N 100%; stretches Y–N"}, {"frequency_cm-1": 227, "symmetry": "Eu", "allowed_in": "infrared", "gruneisen_parameter": 3.21, "slope_cm-1_per_GPa": 4.4, "kinetic_energy_and_motion": "N 54%, Y 37%; stretches Y–N"}, {"frequency_cm-1": 232, "symmetry": "Eg", "allowed_in": "Raman", "gruneisen_parameter": 3.17, "slope_cm-1_per_GPa": 4.4, "kinetic_energy_and_motion": "N 72%; shifts PN₄ groups"}, {"frequency_cm-1": 234, "symmetry": "B2g", "allowed_in": "Raman", "gruneisen_parameter": 1.14, "slope_cm-1_per_GPa": 1.6, "kinetic_energy_and_motion": "Y 88%"}, {"frequency_cm-1": 245, "symmetry": "Eu", "allowed_in": "infrared", "gruneisen_parameter": 1.72, "slope_cm-1_per_GPa": 2.5, "kinetic_energy_and_motion": "N 74%, Y 25%; turns PN₄ groups"}, {"frequency_cm-1": 257, "symmetry": "A2g", "allowed_in": "neither Raman nor infrared", "gruneisen_parameter": 0.5, "slope_cm-1_per_GPa": 0.8, "kinetic_energy_and_motion": "Y 56%, N 44%"}, {"frequency_cm-1": 282, "symmetry": "A2u", "allowed_in": "infrared", "gruneisen_parameter": 2.18, "slope_cm-1_per_GPa": 3.7, "kinetic_energy_and_motion": "N 48%, Y 45%; stretches Y–N"}, {"frequency_cm-1": 286, "symmetry": "A2u", "allowed_in": "infrared", "gruneisen_parameter": 0.85, "slope_cm-1_per_GPa": 1.5, "kinetic_energy_and_motion": "N 76%"}, {"frequency_cm-1": 292, "symmetry": "Eg", "allowed_in": "Raman", "gruneisen_parameter": 2.63, "slope_cm-1_per_GPa": 4.6, "kinetic_energy_and_motion": "N 86%; turns PN₄ groups"}, {"frequency_cm-1": 306, "symmetry": "B2g", "allowed_in": "Raman", "gruneisen_parameter": 2.36, "slope_cm-1_per_GPa": 4.3, "kinetic_energy_and_motion": "N 45%, P 44%; shifts PN₄ groups"}, {"frequency_cm-1": 340, "symmetry": "B1g", "allowed_in": "Raman", "gruneisen_parameter": 1.36, "slope_cm-1_per_GPa": 2.8, "kinetic_energy_and_motion": "N 100%; bends PN₄ groups"}, {"frequency_cm-1": 405, "symmetry": "B1u", "allowed_in": "neither Raman nor infrared", "gruneisen_parameter": 1.01, "slope_cm-1_per_GPa": 2.5, "kinetic_energy_and_motion": "N 100%; bends PN₄ groups"}, {"frequency_cm-1": 464, "symmetry": "Eu", "allowed_in": "infrared", "gruneisen_parameter": 1.62, "slope_cm-1_per_GPa": 4.5, "kinetic_energy_and_motion": "N 98%; stretches Y–N"}, {"frequency_cm-1": 481, "symmetry": "A1u", "allowed_in": "neither Raman nor infrared", "gruneisen_parameter": 1.02, "slope_cm-1_per_GPa": 3.0, "kinetic_energy_and_motion": "N 100%; bends PN₄ groups"}, {"frequency_cm-1": 490, "symmetry": "Eu", "allowed_in": "infrared", "gruneisen_parameter": 1.13, "slope_cm-1_per_GPa": 3.3, "kinetic_energy_and_motion": "N 82%, P 18%; stretches Y–N"}, {"frequency_cm-1": 527, "symmetry": "A2u", "allowed_in": "infrared", "gruneisen_parameter": 0.86, "slope_cm-1_per_GPa": 2.7, "kinetic_energy_and_motion": "N 54%, P 43%; bends PN₄ groups"}, {"frequency_cm-1": 538, "symmetry": "A1g", "allowed_in": "Raman", "gruneisen_parameter": 1.01, "slope_cm-1_per_GPa": 3.3, "kinetic_energy_and_motion": "N 100%; bends PN₄ groups"}, {"frequency_cm-1": 550, "symmetry": "Eg", "allowed_in": "Raman", "gruneisen_parameter": 0.68, "slope_cm-1_per_GPa": 2.2, "kinetic_energy_and_motion": "N 63%, P 34%; bends PN₄ groups"}, {"frequency_cm-1": 565, "symmetry": "B2g", "allowed_in": "Raman", "gruneisen_parameter": 1.11, "slope_cm-1_per_GPa": 3.8, "kinetic_energy_and_motion": "N 77%, P 23%; bends PN₄ groups"}, {"frequency_cm-1": 569, "symmetry": "Eu", "allowed_in": "infrared", "gruneisen_parameter": 0.75, "slope_cm-1_per_GPa": 2.5, "kinetic_energy_and_motion": "N 69%, P 30%; bends PN₄ groups"}, {"frequency_cm-1": 880, "symmetry": "Eg", "allowed_in": "Raman", "gruneisen_parameter": 0.73, "slope_cm-1_per_GPa": 3.9, "kinetic_energy_and_motion": "N 70%, P 29%; stretches P–N antisymmetrically"}, {"frequency_cm-1": 920, "symmetry": "B1u", "allowed_in": "neither Raman nor infrared", "gruneisen_parameter": 0.79, "slope_cm-1_per_GPa": 4.3, "kinetic_energy_and_motion": "N 100%; stretches P–N symmetrically"}, {"frequency_cm-1": 921, "symmetry": "A1g", "allowed_in": "Raman", "gruneisen_parameter": 0.74, "slope_cm-1_per_GPa": 4.1, "kinetic_energy_and_motion": "N 100%; stretches P–N symmetrically"}, {"frequency_cm-1": 929, "symmetry": "Eu", "allowed_in": "infrared", "gruneisen_parameter": 0.74, "slope_cm-1_per_GPa": 4.1, "kinetic_energy_and_motion": "N 76%, P 24%; stretches P–N antisymmetrically"}, {"frequency_cm-1": 947, "symmetry": "B2g", "allowed_in": "Raman", "gruneisen_parameter": 0.8, "slope_cm-1_per_GPa": 4.6, "kinetic_energy_and_motion": "N 74%, P 26%; stretches P–N antisymmetrically"}, {"frequency_cm-1": 963, "symmetry": "A2u", "allowed_in": "infrared", "gruneisen_parameter": 0.74, "slope_cm-1_per_GPa": 4.3, "kinetic_energy_and_motion": "N 70%, P 30%; stretches P–N antisymmetrically"}], "bulk_modulus_GPa": 167, "percent_change_of_axes_for_1_percent_of_volume": {"a": 0.38, "c": 0.23}}, "structure": {"cell": {"a": 6.454, "c": 10.536}, "sites": [["Y", "4a", 0, 0, 0.25], ["Y", "8h", 0.1796, 0.6796, 0], ["P", "4b", 0, 0.5, 0.25], ["N", "4c", 0, 0, 0], ["N", "16l", 0.1389, 0.6389, 0.348]], "relaxed_in": "r²SCAN", "starting_structure": "a calculated one from the Alexandria database"}, "ground_state": {"method": "r²SCAN", "program": "dft", "energy_above_hull_meV_per_atom": 139, "magnetic_order": "ferromagnetic"}, "notes_on_the_results": {"notes": ["If it's really a metal, free electrons largely hide the infrared lines.", "Its harmonic spectrum, by frozen waves, has a mode of 111i cm⁻¹ at the zone-boundary point q = (0, 0, 1), so the crystal may distort at 0 K, and all of this is for the undistorted structure. r²SCAN can invent an imaginary mode in a magnetic metal: in our test it gave a stable ferromagnet (hcp Co) a large one, in two programs.", "The remaining notes are on the crystal's structure and ground state.", "DFT often gives a metal weak moments that the real one lacks, so this one's may not be real."]}, "run_times": {"this_property": ["r²SCAN relaxation in a fixed cell, 5 runs (18 atoms, 432 k-points, spin-polarised): from 23 s (3 steps) to 39 s (4 steps) on 16 vCPUs (AMD EPYC), summing to 2.3 min.", "r²SCAN finite-difference Γ-point phonons with their ground state, 3 runs (18 atoms, 432 k-points, spin-polarised): 8.9 to 15 min each on 16 vCPUs, summing to 38 min.", "Together these used 11 vCPU-hours."]}}